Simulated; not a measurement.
{"material": "amorphous SiO₂/largely crystalline HfO₂ with an oxide layer of 75% Al and 25% Ag", "family": "dipole layers between amorphous silica and largely crystalline hafnia", "design": {"dopant": "Al", "codopant": "Ag", "share": 25}, "added_cations_1e14_per_cm2": {"Ag": 1.81, "Al": 5.44}, "method": "Learned potentials made this structure. NEP89 quenched the two films, and PET-MAD relaxed them, and then, with every mass set to 25 u, melted the middle of the stack at 5000 K, held it at 3200 K for 4.5 ps, cooled it to 1400 K in 9 ps and then to 100 K, and relaxed it. r²SCAN at 500 eV (PAW, Γ point, dipole correction) then relaxed it for up to 12 steps, towards 0.12 eV/Å. Atoms tagged 0 stayed where the potentials put them, and those tagged 2 moved as one body. The undoped stacks' and crystalline oxides' values were calculated beforehand in the DFT code, with the same PAW files. A threshold shift is the vacuum step of a blank, which is the same stack with a layer of HfO₂, less this stack's.", "check_against_measurements": "This method missed its check: for six elements, differences between mean shifts were 0.32 V off, where 0.25 was allowed and predicting no change gives 0.44. That supports a large change's direction, and not its size. The other quantities are unchecked. No measured shift was compared for Ag. Measured with Al alone, in other stacks: +40 mV for each 10¹⁴/cm² (Suarez-Segovia et al., IEEE Electron Device Letters), and +0.12 V for 0.56 nm of its oxide (Zheng et al., IEEE Transactions on Electron Devices, 2022).", "limits": "There is no silicon channel, gate metal or fixed charge, and the layer was put at the interface by hand. The potentials have no explicit long-range electrostatics. PET-MAD's energies favour large dipoles more than r²SCAN's do, so it probably exaggerates differences between layers. The slab's free faces can set its gap. The melt's height is fixed by an assumed volume for each oxide, which the added thickness mostly repeats.", "note": "This is one small glass. Its step scatters from glass to glass by 0.6 to 1.2 V, depending on the layer, so only the mean of many is a prediction. A state's shares are as the DFT code divides it among the atoms, and another division would give other shares.", "zero_of_the_shifts": "The blank only adds HfO₂ to HfO₂, which should shift nothing, yet its vacuum step lies 0.26 ± 0.05 V from that of the stack with no layer, for an unknown cause. So the zero of these shifts is unsure by about that much, and those from the blank were mostly more negative than the measured ones.", "threshold_shift_of_all_cells_V": {"mean": -0.353, "standard_error": 0.078, "cells": 125, "mean_from_the_stack_with_no_layer": -0.095}, "r2SCAN": {"vacuum_step_hafnia_less_silica_eV": -2.044, "slab_gap_eV": 2.463, "highest_filled_state_shares": {"Si": 0.03, "O": 0.67, "Hf": 0.0, "Al": 0.0, "Ag": 0.3}, "lowest_empty_state_shares": {"Si": 0.0, "O": 0.4, "Hf": 0.6, "Al": 0.0, "Ag": 0.0}, "threshold_shift_V": 0.178, "largest_force_left_eV_per_angstrom": 0.054, "dopants": {"Ag": {"effective_coordination_number": 4.05, "oxygen_bond_angstrom": 2.369, "share_of_its_oxygens_on_Si": 1.0, "share_of_its_oxygens_on_Hf": 0.11}, "Al": {"effective_coordination_number": 3.98, "oxygen_bond_angstrom": 1.778, "share_of_its_oxygens_on_Si": 0.61, "share_of_its_oxygens_on_Hf": 0.39}}, "Si_O_Si_bridges": 41, "oxygens_on_one_Si": 14, "O_O_bonds": 0}, "structure_from_the_learned_potentials": {"cell_angstrom": [10.5, 10.5, 29.0], "elements": "Si O O O O Si O Si O O O O O O O O Si O O O O Si Si O Si Si Si Si O O O O O O O O O Si O O O Si Si O O O Si O Si Si Si Si O O Si O O O O O O O Si Si O O Si Si O Si O O O O O O O Hf O O O O O O Hf Hf Hf Hf Hf Hf Hf O O Hf Hf Hf Hf Hf Hf Hf Hf Hf Hf O O O O O Hf O O O Hf O O Hf O O O O O O O O O O O O O Hf O O Hf O O O O O Hf O O O O O O O O Al Al O O Al Al Al O O O O Ag Ag Al O", "tags": "000001100110010111111111100010001000000110111110011101001001010011111110221112121112121112222121111112212212211121221112221222122211222211122112111111111111111111", "positions_angstrom": [[9.438, 1.567, 7.588], [3.667, 6.087, 7.748], [10.252, 8.343, 5.968], [7.912, 2.169, 7.741], [0.241, 3.894, 8.87], [7.601, 0.85, 13.034], [3.0, 2.193, 13.983], [0.986, 3.529, 7.496], [6.335, 0.138, 7.503], [4.539, 5.684, 13.34], [5.621, 8.675, 11.413], [3.45, 8.221, 9.271], [4.907, 9.695, 5.611], [1.544, 1.246, 12.011], [9.073, 8.654, 8.467], [1.749, 3.86, 12.496], [0.724, 5.092, 12.457], [7.602, 1.647, 11.578], [10.126, 4.832, 11.314], [4.202, 8.594, 13.578], [3.888, 0.065, 11.9], [6.405, 7.371, 10.895], [9.894, 5.387, 15.369], [0.009, 5.273, 13.894], [9.621, 4.666, 9.782], [6.342, 1.71, 7.858], [2.511, 9.424, 8.681], [1.383, 8.343, 6.171], [8.803, 10.271, 13.154], [2.467, 2.821, 7.619], [5.47, 8.047, 7.551], [5.261, 2.635, 7.042], [6.111, 3.812, 11.774], [9.355, 0.16, 6.808], [1.267, 4.969, 6.822], [10.402, 2.577, 6.732], [9.43, 6.233, 9.208], [3.481, 10.419, 6.023], [10.253, 1.352, 8.982], [2.007, 10.221, 9.976], [5.518, 6.658, 9.721], [2.72, 5.62, 6.501], [3.338, 1.48, 15.442], [8.187, 3.863, 10.004], [6.127, 2.181, 9.476], [6.721, 6.315, 12.057], [1.592, 2.398, 13.182], [7.583, 8.795, 6.223], [6.082, 9.27, 6.688], [7.015, 2.903, 10.657], [5.011, 9.597, 12.566], [9.233, 7.725, 9.729], [2.229, 6.995, 5.738], [1.805, 9.102, 12.416], [9.071, 9.065, 6.879], [2.196, 9.582, 5.453], [1.489, 6.488, 12.081], [1.453, 8.596, 7.777], [3.56, 4.339, 5.835], [7.855, 7.929, 10.513], [3.37, 10.364, 7.663], [10.498, 8.215, 10.644], [4.518, 7.212, 8.56], [3.714, 2.834, 6.522], [9.292, 3.968, 15.782], [6.786, 4.814, 14.238], [0.684, 7.889, 12.075], [5.986, 5.114, 12.849], [3.417, 10.407, 15.191], [2.329, 10.441, 11.528], [6.156, 0.061, 13.203], [3.457, 1.497, 5.592], [0.263, 9.768, 21.521], [3.768, 1.994, 21.729], [0.824, 9.822, 14.794], [0.872, 0.194, 17.742], [9.174, 0.473, 19.365], [7.266, 0.522, 23.11], [5.551, 3.389, 19.765], [7.262, 9.768, 21.522], [3.664, 3.324, 18.028], [5.486, 5.992, 19.552], [0.219, 2.967, 18.199], [5.514, 6.929, 23.54], [7.185, 4.717, 19.242], [3.766, 0.52, 23.108], [8.836, 2.033, 18.181], [7.435, 9.69, 19.382], [2.126, 7.038, 17.317], [2.014, 8.359, 22.005], [9.015, 3.112, 22.025], [9.013, 4.486, 23.494], [2.016, 1.672, 23.545], [9.145, 7.403, 17.451], [5.515, 8.359, 22.005], [0.384, 9.674, 19.431], [2.072, 1.935, 18.373], [5.418, 2.207, 17.89], [5.417, 7.251, 17.933], [3.686, 4.775, 19.338], [3.582, 9.707, 19.44], [7.264, 5.778, 23.12], [3.764, 5.779, 23.119], [4.04, 0.827, 18.402], [9.014, 6.928, 23.54], [5.513, 9.733, 23.472], [5.505, 8.823, 19.738], [2.013, 4.486, 23.494], [5.516, 3.11, 22.026], [5.577, 7.041, 15.671], [9.125, 5.784, 18.804], [2.028, 3.421, 19.946], [0.264, 5.778, 23.118], [3.632, 8.432, 17.825], [3.763, 4.518, 21.54], [0.266, 0.522, 23.108], [0.441, 8.167, 17.929], [6.892, 0.8, 18.317], [0.387, 6.093, 16.455], [0.264, 4.52, 21.539], [5.514, 4.487, 23.494], [7.265, 4.52, 21.539], [2.019, 8.478, 19.944], [0.265, 1.997, 21.73], [9.018, 9.731, 23.473], [2.013, 6.928, 23.538], [1.972, 0.532, 19.86], [3.765, 7.242, 21.723], [0.264, 7.242, 21.722], [9.015, 8.357, 22.005], [8.602, 6.443, 15.601], [8.856, 3.403, 19.875], [2.017, 3.111, 22.025], [9.016, 1.671, 23.547], [7.264, 7.241, 21.722], [7.267, 1.996, 21.731], [9.404, 1.31, 16.322], [7.254, 3.255, 17.79], [0.196, 4.558, 19.427], [5.518, 1.671, 23.547], [2.016, 9.733, 23.474], [1.764, 5.765, 18.951], [9.085, 8.507, 19.83], [3.76, 9.767, 21.52], [9.3, 9.07, 15.99], [3.833, 5.939, 17.575], [0.223, 2.276, 13.98], [4.283, 7.024, 14.466], [6.9, 5.839, 15.653], [7.321, 8.282, 17.892], [10.104, 7.868, 13.235], [0.02, 10.416, 16.282], [9.68, 9.181, 14.239], [2.5, 9.142, 14.48], [2.694, 7.497, 15.265], [4.816, 2.007, 15.959], [2.13, 1.922, 16.372], [7.799, 1.968, 14.171], [9.66, 0.445, 10.771], [5.441, 2.658, 13.856], [9.303, 2.444, 14.951], [6.794, 5.712, 17.421]]}, "structure_after_r2SCAN": {"cell_angstrom": [10.5, 10.5, 29.0], "elements": "Si O O O O Si O Si O O O O O O O O Si O O O O Si Si O Si Si Si Si O O O O O O O O O Si O O O Si Si O O O Si O Si Si Si Si O O Si O O O O O O O Si Si O O Si Si O Si O O O O O O O Hf O O O O O O Hf Hf Hf Hf Hf Hf Hf O O Hf Hf Hf Hf Hf Hf Hf Hf Hf Hf O O O O O Hf O O O Hf O O Hf O O O O O O O O O O O O O Hf O O Hf O O O O O Hf O O O O O O O O Al Al O O Al Al Al O O O O Ag Ag Al O", "tags": "000001100110010111111111100010001000000110111110011101001001010011111110221112121112121112222121111112212212211121221112221222122211222211122112111111111111111111", "positions_angstrom": [[9.438, 1.567, 7.588], [3.667, 6.087, 7.748], [10.252, 8.343, 5.968], [7.912, 2.169, 7.741], [0.241, 3.894, 8.87], [7.582, 0.818, 12.911], [2.99, 2.196, 13.874], [0.986, 3.529, 7.496], [6.335, 0.138, 7.503], [4.448, 5.634, 13.221], [5.63, 8.699, 11.306], [3.45, 8.221, 9.271], [4.907, 9.695, 5.611], [1.514, 1.206, 11.964], [9.073, 8.654, 8.467], [1.751, 3.835, 12.373], [0.725, 5.065, 12.384], [7.559, 1.657, 11.498], [10.083, 4.824, 11.292], [4.199, 8.557, 13.474], [3.879, 0.056, 11.836], [6.412, 7.368, 10.861], [9.828, 5.314, 15.26], [0.026, 5.225, 13.828], [9.606, 4.664, 9.752], [6.342, 1.71, 7.858], [2.511, 9.424, 8.681], [1.383, 8.343, 6.171], [8.787, 10.228, 12.975], [2.467, 2.821, 7.619], [5.47, 8.047, 7.551], [5.261, 2.635, 7.042], [6.056, 3.824, 11.667], [9.355, 0.16, 6.808], [1.267, 4.969, 6.822], [10.402, 2.577, 6.732], [9.43, 6.233, 9.208], [3.481, 10.419, 6.023], [10.253, 1.352, 8.982], [1.974, 10.223, 9.947], [5.533, 6.637, 9.699], [2.72, 5.62, 6.501], [3.278, 1.432, 15.306], [8.162, 3.877, 9.962], [6.089, 2.184, 9.446], [6.668, 6.341, 12.065], [1.579, 2.39, 13.083], [7.583, 8.795, 6.223], [6.082, 9.27, 6.688], [6.987, 2.92, 10.596], [5.002, 9.575, 12.481], [9.244, 7.72, 9.715], [2.229, 6.995, 5.738], [1.814, 9.064, 12.362], [9.071, 9.065, 6.879], [2.196, 9.582, 5.453], [1.51, 6.45, 12.014], [1.453, 8.596, 7.777], [3.56, 4.339, 5.835], [7.886, 7.899, 10.535], [3.37, 10.364, 7.663], [10.539, 8.196, 10.58], [4.518, 7.212, 8.56], [3.714, 2.834, 6.522], [9.205, 3.903, 15.66], [6.696, 4.736, 14.132], [0.7, 7.846, 12.003], [5.907, 5.093, 12.749], [3.347, 10.364, 15.047], [2.321, 10.425, 11.485], [6.146, 0.034, 13.124], [3.457, 1.497, 5.592], [0.167, 9.669, 21.335], [3.671, 1.895, 21.543], [0.765, 9.789, 14.65], [0.841, 0.097, 17.578], [9.091, 0.357, 19.162], [7.17, 0.423, 22.923], [5.468, 3.292, 19.611], [7.166, 9.669, 21.336], [3.591, 3.252, 17.87], [5.398, 5.906, 19.385], [0.129, 2.87, 18.039], [5.418, 6.83, 23.354], [7.095, 4.626, 19.072], [3.669, 0.421, 22.922], [8.739, 1.943, 18.018], [7.341, 9.594, 19.198], [2.048, 6.95, 17.158], [1.918, 8.26, 21.819], [8.919, 3.013, 21.839], [8.917, 4.387, 23.308], [1.92, 1.573, 23.359], [9.076, 7.339, 17.323], [5.418, 8.26, 21.819], [0.303, 9.588, 19.252], [1.996, 1.846, 18.222], [5.335, 2.122, 17.752], [5.328, 7.174, 17.76], [3.594, 4.7, 19.166], [3.492, 9.614, 19.261], [7.168, 5.679, 22.933], [3.668, 5.68, 22.933], [3.949, 0.754, 18.266], [8.918, 6.828, 23.354], [5.417, 9.634, 23.286], [5.413, 8.728, 19.56], [1.916, 4.387, 23.308], [5.419, 3.012, 21.84], [5.504, 6.979, 15.536], [9.028, 5.685, 18.646], [1.936, 3.332, 19.771], [0.168, 5.679, 22.932], [3.55, 8.351, 17.65], [3.666, 4.42, 21.354], [0.169, 0.423, 22.922], [0.376, 8.09, 17.763], [6.803, 0.719, 18.186], [0.31, 5.989, 16.369], [0.167, 4.421, 21.352], [5.418, 4.388, 23.307], [7.169, 4.421, 21.353], [1.933, 8.38, 19.763], [0.168, 1.898, 21.543], [8.921, 9.632, 23.287], [1.917, 6.829, 23.352], [1.88, 0.44, 19.717], [3.668, 7.143, 21.537], [0.167, 7.142, 21.535], [8.918, 8.258, 21.819], [8.537, 6.372, 15.473], [8.766, 3.3, 19.7], [1.92, 3.012, 21.839], [8.919, 1.572, 23.361], [7.168, 7.142, 21.536], [7.17, 1.897, 21.544], [9.356, 1.232, 16.183], [7.161, 3.166, 17.621], [0.11, 4.465, 19.242], [5.421, 1.572, 23.361], [1.919, 9.634, 23.287], [1.686, 5.674, 18.798], [8.998, 8.398, 19.63], [3.664, 9.668, 21.334], [9.242, 9.004, 15.841], [3.746, 5.856, 17.404], [0.215, 2.281, 13.887], [4.212, 6.984, 14.328], [6.831, 5.778, 15.517], [7.229, 8.205, 17.708], [10.099, 7.804, 13.143], [-0.036, 10.343, 16.134], [9.63, 9.138, 14.09], [2.435, 9.102, 14.334], [2.617, 7.449, 15.104], [4.754, 1.93, 15.835], [2.061, 1.87, 16.229], [7.793, 1.914, 14.061], [9.656, 0.39, 10.727], [5.45, 2.602, 13.768], [9.284, 2.387, 14.833], [6.699, 5.617, 17.268]]}, "run_times": ["melt and quench of 2 cells with the learned potential PET-MAD, 64 runs (162 atoms): 2,179 to 6,500 s each on 4 vCPUs (AMD EPYC, Intel Xeon).", "r²SCAN relaxation, 127 runs (162 atoms): 92 to 948 s each on 16 vCPUs (AMD EPYC, Intel Xeon).", "HSE06 single point, 4 runs (162 atoms): 328 to 1,134 s each on 16 vCPUs (AMD EPYC, Intel Xeon)."]}